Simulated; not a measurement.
{"formula": "ScZrIn2", "space_group": "Cmmm", "property": "magnetic ordering temperature, exchange couplings and magnons", "method": {"name": "r²SCAN linear response, with a classical Monte Carlo", "program": "The DFT code and UppASD 6.0.2"}, "notes": ["The spins are turned slightly, with all the electrons free to relax, and the energy is mapped on E = −Σ J e·e over pairs of unit vectors, so a positive J favours parallel spins.", "The model leaves out anisotropy, which can hold a collinear order against a small gain.", "The Curie–Weiss temperature is much rougher than an ordering temperature, and can have the wrong sign where couplings compete.", "A coupling's neighbours are the number of such pairs that an atom of its first site has, on average.", "The remaining notes are on the crystal's structure and ground state.", "r²SCAN can give a metal moments that are too large, or that the real one lacks, and can choose the wrong order."], "caution": "Some of these results are doubtful; see the notes after them.", "values": {"neel_temperature_K": 116, "mean_field_temperature_K": 280, "curie_weiss_temperature_K": 237, "model_keeps_the_order": false, "magnon_bandwidth_meV": null, "mean_spins_with_what_they_induce_μB": {"Sc": 0.59, "Zr": 0.34}, "chief_couplings": [{"pair": "Sc–Sc", "distance_Å": 3.15, "neighbours": 2, "spins": "parallel", "J_meV": 22.5}, {"pair": "Sc–Sc", "distance_Å": 6.29, "neighbours": 2, "spins": "parallel", "J_meV": 3.1}, {"pair": "Sc–Sc", "distance_Å": 6.29, "neighbours": 8, "spins": "half opposed", "J_meV": -0.5}, {"pair": "Sc–Sc", "distance_Å": 6.34, "neighbours": 2, "spins": "parallel", "J_meV": 5.1}, {"pair": "Zr–Zr", "distance_Å": 3.15, "neighbours": 2, "spins": "parallel", "J_meV": -2.5}, {"pair": "Zr–Zr", "distance_Å": 9.45, "neighbours": 2, "spins": "parallel", "J_meV": 2.5}, {"pair": "Sc–Zr", "distance_Å": 3.17, "neighbours": 2, "spins": "parallel", "J_meV": 15.5}, {"pair": "Sc–Zr", "distance_Å": 4.47, "neighbours": 4, "spins": "parallel", "J_meV": -0.8}]}, "structure": {"cell": {"a": 6.345, "b": 8.845, "c": 3.15}, "sites": [["Sc", "2a", 0, 0, 0], ["Zr", "2b", 0.5, 0, 0], ["In", "4f", 0.25, 0.25, 0.5]], "relaxed_in": "r²SCAN", "starting_structure": "a calculated one from the Alexandria database"}, "ground_state": {"method": "r²SCAN", "program": "dft", "energy_above_hull_meV_per_atom": 10, "magnetic_order": "antiferromagnetic", "kind_of_order_is_decided_in_this_method": false}, "notes_on_the_results": {"notes": ["In this calculation it is a metal.", "All of one atom's couplings add up to: Sc +87.2, Zr +20.8 meV. In such a sum each counts as positive where it favours this order. The model fades them out between 12 and 24 Å, and each sum is of the faded ones, though the chief couplings are given whole. In the model, parallel spins lie 2.7 meV per spin above this order, with the structure held.", "Cooled in UppASD, the model ends in a spiral or canted state, 0.05 meV per spin below this order. That gain is 0.2% of the cooled state's energy. In that state the Sc–Sc pairs at 6.29 Å that are parallel in this order have a mean cosine of +0.13, and the Sc–Zr pairs at 9.97 Å that are parallel in this order have a mean cosine of +0.34.", "In a classical Monte Carlo (UppASD) the cooled state orders at 116 K, against 280 K in mean field. That state isn't the collinear order that was calculated, but is nearly level with it and has no net moment either, so its temperatures are taken for the crystal's. Moments this small change their size as they turn, which the model leaves out, so the temperatures may be wrong by a factor of two or more. Couplings that oppose this order cancel 38% of those that favour it. The Monte Carlo's figure is sensitive to errors in that share.", "The response is on a k-mesh of 256 points, with a smearing of 0.1 eV.", "A metal's distant couplings converge slowly. In our test on 142 metals of up to 16 atoms, by the force theorem, a k-mesh 1.5 times as fine, with the couplings faded out by 36 Å, changed the mean-field temperature by a median 1%. It changed those stiffnesses and magnon speeds that we would give as values by a median 3%, and one in ten by over 14%, and it reversed the order's stability against small turns in 9 of the metals.", "The remaining notes are on the crystal's structure and ground state.", "Another structure of this formula, one from Alexandria in space group P4/mmm, lies 8 meV per atom below the crystal.", "The magnetic order is undecided, since the lowest states are too close to rank with confidence."]}, "run_times": {"this_property": ["r²SCAN single point (16 atoms, 56 k-points, spin-polarised, light settings): 34 s on 4 vCPUs (Intel Xeon).", "r²SCAN single point with exchange couplings (16 atoms, 256 k-points, spin-polarised): 51 min on 16 vCPUs (Intel Xeon).", "UppASD, classical Heisenberg Monte Carlo temperature scan with the model's ground state (8 spins and 5,256 couplings per cell, supercells of some thousands of spins): 19 min on 4 vCPUs (AMD EPYC).", "Together these used 15 vCPU-hours."]}}